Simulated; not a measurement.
{"formula": "AuTeI", "space_group": "P2_1/c", "property": "Mössbauer parameters", "of": {"nucleus": "197Au"}, "method": {"name": "r²SCAN+rVV10", "program": "dft", "known_error": "Those of linear gold(I) were 11 to 38% too small, and those of square-planar gold(III) up to 1.9 mm/s off, most of all where the measured one is near zero."}, "notes": ["Spin–orbit coupling is left out, which can move the gradients at and beside Au, Te and I. In our tests it moved some heavy elements' by next to nothing, and Bi's in Bi₂Se₃ by over half.", "The remaining notes are on the crystal's structure and ground state.", "With spin–orbit coupling a gap in r²SCAN+rVV10 is usually too narrow, so it needn't be nearer the real one than the gap without."], "caution": "The crystal's structure or ground state is in some doubt; see the notes after the results.", "values": {"sites": {"Au": {"isomer_shift_mm_per_s": null, "quadrupole_splitting_mm_per_s": 2.1, "Vzz_1e21_V_per_m2": 19.6, "asymmetry": 0.28, "Vzz_axis": "at 83° to its shortest bond (to Te)"}}}, "structure": {"cell": {"a": 7.282, "b": 7.672, "c": 7.309, "beta": 105.5}, "sites": [["Au", "4e", 0.0312, 0.1372, 0.2663], ["Te", "4e", 0.1764, 0.634, 0.9862], ["I", "4e", 0.3214, 0.0899, 0.1063]], "relaxed_in": "r²SCAN+rVV10", "starting_structure": "a measured one from the Crystallography Open Database"}, "ground_state": {"method": "r²SCAN+rVV10", "program": "dft", "energy_above_hull_meV_per_atom": 0, "magnetic_order": "none"}, "notes_on_the_results": {"notes": ["The parameters are for atoms at rest. Velocities are for the γ ray of 77.3 keV. The splitting has the sign of eQVzz, for the ground level's tabulated quadrupole moment Q of +547 mb (Stone, IAEA, INDC(NDS)-0833, 2021).", "At Au the isomer shift comes out as +1.54 mm/s.", "By Löwdin's projections in the DFT code, Au's d orbitals hold 9.58 electrons, and dxy + dx²−y² − (dxz + dyz)/2 − dz² is −0.29, with z along the axis of Vzz. These counts move charge from anions to cations, so they compare only between sites with like neighbours, and to about 0.03 electron. A positive imbalance makes Vzz more positive, but uneven p orbitals, which aren't counted, often outweigh it.", "The isomer shift is against a source in Pt, from the density at the nucleus by a straight line that is fitted to the measured shifts of 12 sites. It misses those by nearly a fifth of their range, so the shift isn't given as a value.", "The remaining notes are on the crystal's structure and ground state.", "In our tests on compounds of Rh, Ir, Pd, Pt or Au with oxygen or a halogen, so narrow a gap in r²SCAN+rVV10 was typically 45 to 65% narrower than HSE06's, which may itself be too wide."]}, "run_times": {"this_property": ["r²SCAN+rVV10 single point with electric field gradients (12 atoms, 5×5×5 k-mesh): 27 s on 4 vCPUs (Intel Xeon).", "r²SCAN+rVV10 single point (12 atoms, 5×5×5 k-mesh): 19 s on 16 vCPUs (AMD EPYC).", "Together these used 6.9 vCPU-minutes."]}}